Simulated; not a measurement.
{"formula": "Ni3In2Te2", "space_group": "R-3m", "property": "relaxed structure and formation energy", "method": {"name": "r²SCAN", "program": "dft", "known_error": "On magnetic metals in our tests, it missed measured formation enthalpies by 0.08 eV per atom and volumes by 2% on average. Its competing phases and elements may have used any of our builds. Put on one zero, their energies agreed within 0.13 meV per atom in nine of ten, but about one magnetic run in fifty ended in another state."}, "notes": ["A learned potential took the relaxation's first steps, and DFT finished it. No distortion of lower symmetry was looked for, except any that an order of spins or orbitals brings, so the crystal may be unstable against one.", "The values with spin–orbit coupling rest on a further run, with no atom moved and the spins started along c. All the others leave it out.", "The hull is built from a list of measured and predicted phases of these elements, in the same method. Most of those were relaxed by a learned potential and then loosely by DFT, which in a few left the potential's cell as it was.", "In our tests the cohesive energies of 22 transition metals missed by 0.4 eV per atom on average, and a compound carries its elements' errors in proportion.", "The states at the Fermi level are averaged over about 0.1 eV.", "A label such as In1 counts that element's sites, in the structure's order.", "Our list of phases has no other structure of this formula, so none was compared."], "caution": "Some of these results are doubtful; see the notes after them.", "values": {"formation_energy_eV_per_atom": -0.138, "energy_above_hull_meV_per_atom": 136, "cohesive_energy_eV_per_atom": 3.47, "band_gap_eV": 0.0, "states_at_fermi_level_per_eV_per_atom": 0.49, "unenhanced_sommerfeld_coefficient_mJ_per_K2_per_mol_of_atoms": 1.16, "density_g_per_cm3": 8.16, "volume_Å3_per_atom": 19.21, "magnetic_order": "ferromagnetic", "kind_of_order_is_decided_in_this_method": false, "net_moment_μB_per_formula_unit": 0.33, "formation_energy_with_spin_orbit_eV_per_atom": -0.134, "band_gap_with_spin_orbit_eV": 0.0, "states_at_fermi_level_with_spin_orbit_per_eV_per_atom": 0.49, "dimensions_of_bonding": 3, "is_polar": false, "nearest_neighbours_Å": {"Ni–Te": 2.44, "Ni–In": 2.74}, "neighbours": {"Ni": "2 Te at 2.44 Å (180° apart), 4 Ni at 2.74 Å and 4 In (2 at 2.74 and 2 at 3.04 Å)", "In1": "6 Ni at 3.04 Å and 6 Te at 3.24 Å", "In2": "6 Ni at 2.74 Å and 2 Te at 3.33 Å [6 more Te at 3.66 Å]", "Te": "3 Ni at 2.44 Å and 4 In (3 at 3.24 and 1 at 3.33 Å)"}, "lowest_mixture_of_other_formulas": [{"formula": "InTe", "space_group": "P6_3/mmc", "share_of_atoms": 0.571, "formation_energy_eV_per_atom": -0.48, "structure_is_by_analogy": true}, {"formula": "Ni", "share_of_atoms": 0.429}], "energy_above_that_mixture_meV_per_atom": 136}, "structure": {"cell": {"a": 5.471, "c": 15.558}, "sites": [["Ni", "9d", 0.5, 0, 0.5], ["In", "3a", 0, 0, 0], ["In", "3b", 0, 0, 0.5], ["Te", "6c", 0, 0, 0.286]], "relaxed_in": "r²SCAN", "before_relaxation": {"source": "a calculated one from the Alexandria database", "space_group": "R-3m", "cell": {"a": 5.511, "c": 15.706}, "sites": [["Ni", "9d", 0.5, 0, 0.5], ["In", "3a", 0, 0, 0], ["In", "3b", 0, 0, 0.5], ["Te", "6c", 0, 0, 0.2866]]}}, "notes_on_the_results": {"notes": ["Through its 6 Te, In1 shares edges with 6 In, and corners with 6 In (In–Te–In 77°). Through its 2 Te, In2 shares corners with 6 In (In–Te–In 77°). That count leaves out Ni.", "The formation energy is relative to ferromagnetic fcc Ni, tetragonal In and trigonal Te.", "The relaxed crystal is itself among the listed phases, one built by analogy.", "The magnetic order is undecided, since the lowest states are too close to rank with confidence. DFT often gives a metal weak moments that the real one lacks, so this one's may not be real."]}, "run_times": {"relaxation_and_ground_state": ["The learned potential PET-OMat, first guess at the structure, which DFT may not use (7 atoms): 8 s on 4 vCPUs (AMD EPYC).", "r²SCAN single point, 9 runs (7 atoms): from 9 s (108 k-points, spin-polarised) to 43 s (9×9×9 k-mesh, spin-polarised) on 4 vCPUs, summing to 2.9 min.", "r²SCAN single point, 4 runs (14 atoms, spin-polarised, light settings): from 11 s to 20 s (both of those: 200 k-points) on 16 vCPUs (AMD EPYC), summing to 67 s.", "r²SCAN relaxation (7 atoms, 320 k-points, spin-polarised, 6 steps): 18 s on 16 vCPUs (Intel Xeon).", "r²SCAN single point with band energies (7 atoms, 9×9×9 k-mesh, bands at 189 k-points, spin-polarised): 15 s on 16 vCPUs (AMD EPYC).", "r²SCAN single point with density of states (7 atoms, 196 k-points, 1,568-point k-mesh for the density of states, spin-polarised): 10 s on 16 vCPUs (AMD EPYC).", "r²SCAN+SOC single point with density of states (7 atoms, 196 k-points, 1,568-point k-mesh for the density of states): 32 s on 16 vCPUs (AMD EPYC).", "Together these used 50 vCPU-minutes."]}}